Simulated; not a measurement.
{"formula": "La5Au2", "space_group": "C2/c", "property": "plasma frequency and Fermi velocity", "method": {"name": "r²SCAN", "program": "The DFT code and BoltzTraP2 26.3.1", "known_error": "In our tests on 28 metals, its plasma frequencies missed the measured ones by 13% in the median and were mostly too high, most of all in the magnets Fe and FeSn, at 1.7 and 2.6 times the measured."}, "notes": ["BoltzTraP2 interpolated the bands from 2822 irreducible k-points. The sums over the Fermi surface are at 300 K, without spin–orbit coupling. The plasma frequency is Drude's, unscreened. All electrons are taken to have one mean free path λ, which isn't calculated. Correlations that make electrons heavier are left out."], "structure": {"cell": {"a": 17.91, "b": 7.053, "c": 7.352, "beta": 95.74}, "sites": [["La", "4e", 0, 0.0633, 0.25], ["La", "8f", 0.0909, 0.3883, 0.9485], ["La", "8f", 0.2227, 0.0617, 0.3075], ["Au", "8f", 0.112, 0.1985, 0.5716]], "relaxed_in": "r²SCAN", "starting_structure": "a calculated one from the Alexandria database"}, "values": {"plasma_frequency_eV": 1.88, "rms_fermi_velocity_1e5_m_per_s": 2.11, "resistivity_times_mean_free_path_1e-16_ohm_m2": 31.7, "lowest_plasma_frequency_eV": 1.77, "highest_plasma_frequency_eV": 1.96, "resistivity_times_mean_free_path_along_best_axis_1e-16_ohm_m2": 28.9, "resistivity_times_mean_free_path_along_worst_axis_1e-16_ohm_m2": 34.6}, "ground_state": {"method": "r²SCAN", "program": "dft", "energy_above_hull_meV_per_atom": 24, "magnetic_order": "none"}, "notes_on_the_results": {"notes": ["The plasma frequency is 1.96 eV at 3° from a, 1.89 along b and 1.77 at 3° from the normal to the ab plane, with a root mean square of 1.88. On their own k-mesh, these sums have 1.00 states per eV and atom at the Fermi level.", "The resistivity times λ is 28.9 × 10⁻¹⁶ Ω m² at 4° from a, 32.1 along b and 34.6 at 4° from the normal to the ab plane, with a harmonic mean of 31.7."]}, "run_times": {"this_property": ["r²SCAN single point with band energies, 10 runs (14 atoms, 120 k-points): from 20 s (bands at 57 k-points) to 2.5 min (bands at 1,411 k-points) on 16 vCPUs (AMD EPYC), summing to 12 min.", "BoltzTraP2, band interpolation and Boltzmann transport, 5 runs (14 atoms, 10 bands): from 2 s (137 irreducible k-points) to 47 s (2,822 irreducible k-points) on 4 vCPUs (AMD EPYC), summing to 60 s.", "Together these used 3.2 vCPU-hours."]}}